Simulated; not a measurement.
{"formula": "TlCrGeS3", "space_group": "P2_1/m", "property": "effective masses", "method": {"name": "r²SCAN without spin–orbit coupling or phonons, as the bare bands' conductivity masses, averaged over each edge's carriers at 300 K", "program": "The DFT code and BoltzTraP2 26.3.1", "known_error": "We have no test on magnets, whose masses depend strongly on the functional."}, "notes": ["A carrier's mass is the harmonic mean over directions.", "The distance to the next band is the least at one k-point, among the states within 0.1 eV of the edge.", "A density-of-states mass is that of one band with both spins which would hold as many carriers.", "Spin–orbit coupling on its heavy atoms can change the masses markedly.", "The moments are held in their order, which a real crystal may have lost at 300 K. Another order, even of nearly the same energy, can halve or double a heavy mass.", "Coordinates of k are in the reciprocal axes of the conventional cell.", "The remaining notes are on the crystal's structure and ground state.", "With spin–orbit coupling a gap in r²SCAN is usually too narrow, so it needn't be nearer the real one than the gap without.", "r²SCAN can choose the wrong magnetic order, or give one to a crystal that really has none."], "caution": "Some of these results are doubtful; see the notes after them.", "values": {"electron_mass_mₑ": 0.64, "electron_masses_by_direction_mₑ": {"along c": 0.43, "along b": 0.54, "normal to the bc plane": 2.1}, "electron_density_of_states_mass_mₑ": 1.3, "effective_density_of_conduction_states_at_300_K_per_cm3": 3.6e+19, "conduction_bottom_at": "near k = (0.23, 0.46, 0.01)", "distance_to_the_next_conduction_band_of_its_spin_eV": 0.0, "distance_to_the_conduction_bottom_of_the_other_spin_eV": 0.4, "hole_mass_mₑ": 0.56, "hole_masses_by_direction_mₑ": {"along b": 0.31, "at 17° from a": 0.59, "at 17° from the normal to the ab plane": 2.7}, "hole_density_of_states_mass_mₑ": 0.75, "effective_density_of_valence_states_at_300_K_per_cm3": 1.6e+19, "valence_top_at": "near k = (0.49, 0.12, 0.01)", "distance_to_the_next_valence_band_of_its_spin_eV": 0.84, "distance_to_the_valence_top_of_the_other_spin_eV": 0.17}, "structure": {"cell": {"a": 8.031, "b": 3.601, "c": 10.035, "beta": 109.81}, "sites": [["Tl", "2e", 0.2247, 0.25, 0.2531], ["Cr", "2e", 0.627, 0.25, 0.1518], ["Ge", "2e", 0.1444, 0.25, 0.5586], ["S", "2e", 0.1523, 0.25, 0.7918], ["S", "2e", 0.5902, 0.25, 0.9059], ["S", "2e", 0.6436, 0.25, 0.4012]], "relaxed_in": "r²SCAN", "starting_structure": "a calculated one from the Open Quantum Materials Database"}, "ground_state": {"method": "r²SCAN", "program": "dft", "energy_above_hull_meV_per_atom": 29, "magnetic_order": "ferromagnetic"}, "notes_on_the_results": {"notes": ["The gap of these bands, 0.34 eV, is well under HSE06's, 0.67, but HSE06 can overstate the gaps of such compounds, so either may be the nearer.", "The real crystal may be a metal, without these band edges.", "The remaining notes are on the crystal's structure and ground state.", "Without a U, the gap in r²SCAN of a compound with moments on an open d shell can be several times too narrow."]}, "run_times": {"this_property": ["r²SCAN single point with band energies, 7 runs (12 atoms, 144 k-points, spin-polarised): from 20 s (bands at 2 k-points) to 43 s (bands at 59 k-points) on 16 vCPUs (Intel Xeon), summing to 4.1 min.", "BoltzTraP2, band interpolation and Boltzmann transport (12 atoms, 6 bands, 720 irreducible k-points): 37 s on 4 vCPUs (AMD EPYC).", "Together these used 68 vCPU-minutes."]}}